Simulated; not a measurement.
{"formula": "Si3N4", "space_group": "P31c", "property": "a dopant's or impurity's charge states, levels and formation energy", "of": {"defect": "Er on Si's site", "site": ["Si", "6c", 0.082, 0.5124, 0]}, "series": ["Guests on Si's site in Si3N4 (P31c)", "Er on Si's site in different crystals"], "results": {"r²SCAN": {"method": {"name": "r²SCAN supercell at one k-point, searched from several starting structures in PBEsol, corrected for its size, and set against HSE06's band edges, with the energies of the states that are stable or nearly so from a larger supercell of 168 atoms, with the 4f electrons of Er held in the core, as many as Er³⁺ has", "program": "VASP 6.6.1 for the supercells and the alignment of the band edges, and our DFT code for the host's permittivities, gap in HSE06 and competing phases, with our own scripts for the search, the relaxations and the size correction", "known_error": "As it's run here, 23 levels of single acceptors were 0.20 eV from measured ones on average, or 48% of their mean depth, and mostly too deep. It gave no value for 1 more, which may be the harder ones. The tests of the method as it's run here weren't blind: the calculation, and our rules for which values count, were refined after results on those cases had been seen, though nothing was fitted to them. With earlier builds and no larger supercell, a blind test missed our pass mark on 15 acceptors, whose depths were 0.20 eV from measured ones on average (75% of the mean depth), and mostly too large. Any level at which the 4f shell of Er gains or loses an electron is missing, and so is any charge that needs one. Formation energies were checked only for 8 interstitial 3d metals in Si, and were 0.43 eV (16%) from measured ones on average, and mostly too low.", "formation_energies": "They are VASP's, all raised by 0.27 eV, which is our DFT code's difference from it on single points at a charge of −1, each with its own elements. That is because VASP's PAW files here are lighter."}, "values": {"host_band_gap_in_HSE06_eV": 6.13, "stable_charges": [1, 0, -1], "further_charges_may_be_stable": true, "transition_levels": [{"charges": "+1/0", "above_valence_band_eV": 1.47, "below_conduction_band_eV": 4.66}, {"charges": "0/-1", "above_valence_band_eV": 1.51, "below_conduction_band_eV": 4.62}], "formation_energy_with_fermi_level_at_valence_band_top_eV": {"+3": 3.77, "+2": 3.4, "+1": 2.87, "0": 4.34, "-1": 5.85}, "formation_energy_with_fermi_level_in_mid_gap_eV": 2.79, "growth_for_these_energies": {"favours_the_defect": "most", "chemical_potentials_from_elements_at_0_K_eV": {"Er": -3.09, "Si": -1.6}, "in_equilibrium_with": ["N₂ gas at 1000 K and 1 bar", "solid Er₃Si₆N₁₁ (structure by analogy)"]}, "unpaired_electrons_outside_4f_shells": {"+1": 0, "0": 1, "-1": 0}, "capture_of_a_carrier": {"charge_before": 0, "captures": "electron", "zero_phonon_line_eV": 4.62, "relaxation_energy_eV": 1.83, "mean_phonon_energy_meV": null, "huang_rhys_factor": null, "classical_barrier_to_nonradiative_capture_eV": null, "emission_peak_if_radiative_eV": 2.79, "emission_width_at_300_K_eV": null}}, "bader_charges": {"method": "Bader's partition of r²SCAN's density in our DFT code, on VASP's structures and spins, in units of e. They are usually much smaller than formal charges.", "by_the_cell's_charge": {"+1": {"guest": 2.07, "atom_that_it_replaces": 3.21, "nearest_neighbours": [{"element": "N", "count": 5, "mean_charge": -2.33, "in_the_perfect_crystal": -2.41}]}, "0": {"guest": 2.05, "atom_that_it_replaces": 3.21, "nearest_neighbours": [{"element": "N", "count": 5, "mean_charge": -2.32, "in_the_perfect_crystal": -2.41}]}, "−1": {"guest": 1.96, "atom_that_it_replaces": 3.21, "nearest_neighbours": [{"element": "N", "count": 4, "mean_charge": -2.29, "in_the_perfect_crystal": -2.41}]}, "−3": {"guest": 1.96, "atom_that_it_replaces": 3.21, "nearest_neighbours": [{"element": "N", "count": 4, "mean_charge": -2.29, "in_the_perfect_crystal": -2.41}]}}}, "second_code": {"method": "Our DFT code repeated the stable states in r²SCAN as single points on VASP's structures and spins, with its own PAW files and its own energies of the elements. It then searched each for a lower electronic state, with the spin free and the atoms held. The structures, the band edges, any change in a larger supercell and any hydrogen-like estimate are taken from the first calculation, so those aren't checked.", "levels_above_valence_band": {"(+1/0)": {"VASP_eV": 1.47, "dft_eV": 1.52, "difference_as_percent_of_the_gap": 0.8}, "(0/−1)": {"VASP_eV": 1.51, "dft_eV": 1.54, "difference_as_percent_of_the_gap": 0.6}}, "formation_energy_from_the_elements_in_mid_gap": {"VASP_eV": 1.03, "dft_eV": 1.3, "difference_as_percent": 25.9}, "search_by_charge": {"+1": "It found no state more than 0.05 eV lower.", "0": "It found no state more than 0.05 eV lower.", "−1": "It found no state more than 0.05 eV lower.", "−3": "It found no state more than 0.05 eV lower."}}, "g0w0": {"method": "Our DFT code ran G₀W₀ from r²SCAN, without spin–orbit coupling, on the host's own cell, with a k-mesh of 3×2×2, and on the defect's closed shells, with the supercell's 84 sites and one k-point. A closed shell's quasiparticle gives the level with the atoms held, and our own code corrects that for the cell's size, taking its charge as a point. VASP's energy of the relaxation that follows is added where an electron leaves, and subtracted where one arrives. A level that takes several electrons at once is the mean of its steps. These levels weren't converged in the cell's size or checked against measurements, and a d or f level can depend strongly on the functional from which G₀W₀ starts.", "host's_gap_eV": 6.94, "levels": {"(+1/0)": {"r²SCAN's_level_as_percent_of_HSE06's_gap": 24, "G₀W₀'s_level_above_its_valence_band_eV": 1.86, "as_percent_of_its_gap": 27, "steps": [{"from_charge": 1, "to_charge": 0, "G₀W₀'s_level_with_the_atoms_held_eV": 5.75, "r²SCAN's_relaxation_energy_eV": 3.8, "change_in_a_larger_supercell_eV": -0.08}]}, "(0/−1)": {"r²SCAN's_level_as_percent_of_HSE06's_gap": 25, "G₀W₀'s_level_above_its_valence_band_eV": 1.29, "as_percent_of_its_gap": 19, "steps": [{"from_charge": -1, "to_charge": 0, "G₀W₀'s_level_with_the_atoms_held_eV": 0.48, "r²SCAN's_relaxation_energy_eV": 0.88, "change_in_a_larger_supercell_eV": -0.07}]}}}}, "HSE06": {"method": {"name": "HSE06 supercell at one k-point, with the atoms relaxed from where r²SCAN left them after a search in PBEsol, and corrected for its size, with r²SCAN's changes of energy in a larger supercell of 168 atoms, with the 4f electrons of Er held in the core, as many as Er³⁺ has", "program": "Our DFT code, after the semilocal runs in VASP 6.6.1, with our own scripts for the search, the relaxations and the size correction", "known_error": "As it's run here, 22 levels of single acceptors were 0.12 eV from measured ones on average, or 29% of their mean depth. It gave no value for 2 more, which may be the harder ones. The tests of the method as it's run here weren't blind: the calculation, and our rules for which values count, were refined after results on those cases had been seen, though nothing was fitted to them. Any level at which the 4f shell of Er gains or loses an electron is missing, and so is any charge that needs one."}, "values": {"host_band_gap_eV": 6.13, "stable_charges": null, "transition_levels": [{"charges": "+1/-1", "above_valence_band_eV": 1.57, "below_conduction_band_eV": 4.56}, {"charges": "-1/-3", "above_valence_band_eV": null, "below_conduction_band_eV": null}]}}, "DD-RSH-CAM": {"method": {"name": "DD-RSH-CAM supercell at one k-point, with the atoms relaxed from where r²SCAN left them after a search in PBEsol, and corrected for its size, with r²SCAN's changes of energy in a larger supercell of 168 atoms, with the 4f electrons of Er held in the core, as many as Er³⁺ has", "program": "Our DFT code, after the semilocal runs in VASP 6.6.1, with our own scripts for the search, the relaxations and the size correction", "known_error": "As it's run here, 20 levels of single acceptors were 0.53 eV from measured ones on average, or 122% of their mean depth, and mostly too deep. We count that as a miss. It gave no value for 4 more, which may be the harder ones. The tests of the method as it's run here weren't blind: the calculation, and our rules for which values count, were refined after results on those cases had been seen, though nothing was fitted to them. Any level at which the 4f shell of Er gains or loses an electron is missing, and so is any charge that needs one."}, "values": {"host_band_gap_eV": 7.26, "stable_charges": null, "transition_levels": [{"charges": "+2/+1", "above_valence_band_eV": 0.62, "below_conduction_band_eV": 6.64}, {"charges": "+1/-1", "above_valence_band_eV": 2.22, "below_conduction_band_eV": 5.04}, {"charges": "-1/-3", "above_valence_band_eV": null, "below_conduction_band_eV": null}, {"charges": "-3/-5", "above_valence_band_eV": null, "below_conduction_band_eV": null}]}}}, "agreement": "This defect has no settled list of stable charges in HSE06 or DD-RSH-CAM, so the functionals aren't compared on those, or on whether it has donor or acceptor levels. The one level that can be compared is (+1/−1): HSE06 and DD-RSH-CAM put it 26% and 31% of the way up their gaps, and differ by 5% of the gap. Levels that aren't settled in HSE06 and DD-RSH-CAM are left out of this comparison, and may differ more. These results aren't independent: the hybrids start from r²SCAN's structures and spins, or from each other's, and try no other charge, and r²SCAN takes HSE06's band edges.", "formation_energy_from_the_elements_in_mid_gap": {"about": "The guest comes from its element at 0 K, and any atom that it replaces returns to its own, so no compound limits their chemical potentials. The Fermi level is in the middle of HSE06's gap, and each method has its own lowest charge there. The elements have r²SCAN's structures and magnetic orders in each method, but for weak moments and moves worth under 0.05 eV, and any change that r²SCAN found in a larger supercell is added in each. Unless it's noted otherwise, the r²SCAN and rev-vdW-DF2 values are VASP's, shifted by our DFT code's difference from it on single points in r²SCAN. The HSE06 value comes from the same code and supercells as its levels, with no dispersion forces. The rev-vdW-DF2 value comes from single points in VASP on r²SCAN's structures and spins, at each charge within 0.5 eV of the lowest in r²SCAN. HSE06's and rev-vdW-DF2's formation energies haven't been checked against measurements. The shift of VASP's values is 0.27 eV upwards. The 4f electrons of Er are held in the core, in the metal too, which may move all these values alike by some tenths of an eV.", "r²SCAN": {"program": "VASP, shifted towards our DFT code", "charge": -1, "energy_eV": 1.3}, "HSE06": {"program": "our DFT code", "charge": -1, "energy_eV": 1.41, "by_charge_with_fermi_level_at_valence_band_top_eV": {"+1": 1.33, "−1": 4.47}}, "rev-vdW-DF2": {"program": "VASP, shifted towards our DFT code", "charge": -1, "energy_eV": 1.48}, "agreement": {"on_the_sign": "they agree", "spread_eV": 0.18, "spread_as_percent_of_the_mean_size": 13}}, "explaining_quantities": {"about": "These are for the first supercell, and the charges that came out stable, except those whose energy is only an estimate. Each functional relaxes from the last one's structure, and stops once it's predicted to gain under 8 meV more (16 in r²SCAN, after its first step), so distances may be a few hundredths of an Å off its own minimum, or still the last one's. One k-point can split bonds that should be equal, by as much as 6% for a soft centre in a narrow gap, and so a splitting of that size doesn't show a real distortion. A guest's move off its site may be false too. Orbitals are Kohn–Sham ones at the supercell's one k-point, which misses the band edges, and count from that functional's own valence-band top with no correction for the cell's charge, so they aren't transition levels. The nearest atoms needn't all be bonded.", "host_band_edges_on_r²SCAN's_structure_with_the_mean_potentials_aligned": {"r²SCAN": {"valence_band_top_eV": 0.0, "conduction_band_bottom_eV": 5.33}, "HSE06": {"valence_band_top_eV": -0.71, "conduction_band_bottom_eV": 5.42}}, "host_static_permittivity_in_r²SCAN_principal_values": [7.6, 7.8, 7.8], "r²SCAN": {"moments_and_shares": "within VASP's atomic spheres", "nearest_atoms_of_the_replaced_atom_Å": {"N": [1.73, 1.74, 1.74, 1.75]}, "by_charge": {"+1": {"nearest_atoms_Å": {"N": [2.15, 2.24, 2.4, 2.42, 2.54]}, "guest_off_its_site_Å": 1.91, "largest_move_of_a_host_atom_Å": 0.94, "the_cell's_moment_μB": 0, "highest_filled_orbital": {"eV": -0.03, "percent_on_the_guest": 0}, "lowest_empty_orbital": {"eV": 4.52, "percent_on_the_guest": 73}}, "0": {"nearest_atoms_Å": {"N": [2.17, 2.2, 2.27, 2.42, 2.56]}, "guest_off_its_site_Å": 1.95, "largest_move_of_a_host_atom_Å": 0.3, "the_cell's_moment_μB": 1, "moment_on_the_guest_μB": 0.0, "highest_filled_orbital": {"eV": 0.06, "percent_on_the_guest": 1}, "lowest_empty_orbital": {"eV": 1.93, "percent_on_the_guest": 1}}, "-1": {"nearest_atoms_Å": {"N": [2.07, 2.11, 2.12, 2.13]}, "guest_off_its_site_Å": 0.18, "largest_move_of_a_host_atom_Å": 0.51, "the_cell's_moment_μB": 0, "highest_filled_orbital": {"eV": 0.03, "percent_on_the_guest": 6}, "lowest_empty_orbital": {"eV": 5.5, "percent_on_the_guest": 39}}, "-3": {"is_settled": false, "nearest_atoms_Å": {"N": [2.09, 2.11, 2.13, 2.15]}, "guest_off_its_site_Å": 0.22, "largest_move_of_a_host_atom_Å": 0.88, "the_cell's_moment_μB": 0, "highest_filled_orbital": {"eV": 2.18, "percent_on_the_guest": 0}, "lowest_empty_orbital": {"eV": 5.54, "percent_on_the_guest": 19}}}}, "HSE06": {"moments_and_shares": "Hirshfeld's and Voronoi's, in our DFT code", "nearest_atoms_of_the_replaced_atom_Å": {"N": [1.73, 1.74, 1.74, 1.75]}, "by_charge": {"+1": {"is_settled": false, "nearest_atoms_Å": {"N": [2.17, 2.25, 2.41, 2.41, 2.54]}, "guest_off_its_site_Å": 1.93, "largest_move_of_a_host_atom_Å": 0.94, "the_cell's_moment_μB": 0, "highest_filled_orbital": {"eV": -0.04, "percent_on_the_guest": 0}, "lowest_empty_orbital": {"eV": 5.41, "percent_on_the_guest": 36}}, "-1": {"is_settled": false, "nearest_atoms_Å": {"N": [2.09, 2.1, 2.12, 2.13]}, "guest_off_its_site_Å": 0.17, "largest_move_of_a_host_atom_Å": 0.52, "the_cell's_moment_μB": 0, "highest_filled_orbital": {"eV": 0.01, "percent_on_the_guest": 1}, "lowest_empty_orbital": {"eV": 6.33, "percent_on_the_guest": 8}}, "-3": {"is_settled": false, "nearest_atoms_Å": {"N": [2.1, 2.13, 2.14, 2.16]}, "guest_off_its_site_Å": 0.23, "largest_move_of_a_host_atom_Å": 0.89, "the_cell's_moment_μB": 0, "highest_filled_orbital": {"eV": 2.31, "percent_on_the_guest": 0}, "lowest_empty_orbital": {"eV": 6.33, "percent_on_the_guest": 5}}}}, "DD-RSH-CAM": {"moments_and_shares": "Hirshfeld's and Voronoi's, in our DFT code", "nearest_atoms_of_the_replaced_atom_Å": {"N": [1.73, 1.74, 1.74, 1.75]}, "by_charge": {"+2": {"is_settled": false, "nearest_atoms_Å": {"N": [2.17, 2.26, 2.43, 2.44, 2.54]}, "guest_off_its_site_Å": 1.94, "largest_move_of_a_host_atom_Å": 1.06, "the_cell's_moment_μB": 1, "moment_on_the_guest_μB": 0.0, "highest_filled_orbital": {"eV": -0.09, "percent_on_the_guest": 0}, "lowest_empty_orbital": {"eV": 2.72, "percent_on_the_guest": 0}}, "+1": {"is_settled": false, "nearest_atoms_Å": {"N": [2.17, 2.26, 2.42, 2.43, 2.55]}, "guest_off_its_site_Å": 1.92, "largest_move_of_a_host_atom_Å": 0.95, "the_cell's_moment_μB": 0, "highest_filled_orbital": {"eV": -0.05, "percent_on_the_guest": 0}, "lowest_empty_orbital": {"eV": 6.51, "percent_on_the_guest": 36}}, "-1": {"is_settled": false, "nearest_atoms_Å": {"N": [2.1, 2.11, 2.13, 2.15]}, "guest_off_its_site_Å": 0.17, "largest_move_of_a_host_atom_Å": 0.53, "the_cell's_moment_μB": 0, "highest_filled_orbital": {"eV": 0.03, "percent_on_the_guest": 1}, "lowest_empty_orbital": {"eV": 7.45, "percent_on_the_guest": 9}}, "-3": {"is_settled": false, "nearest_atoms_Å": {"N": [2.1, 2.14, 2.15, 2.17]}, "guest_off_its_site_Å": 0.23, "largest_move_of_a_host_atom_Å": 0.89, "the_cell's_moment_μB": 0, "highest_filled_orbital": {"eV": 2.48, "percent_on_the_guest": 0}, "lowest_empty_orbital": {"eV": 7.45, "percent_on_the_guest": 5}}, "-5": {"is_settled": false, "nearest_atoms_Å": {"N": [2.11, 2.12, 2.19, 2.22]}, "guest_off_its_site_Å": 0.4, "largest_move_of_a_host_atom_Å": 1.06, "the_cell's_moment_μB": 0, "highest_filled_orbital": {"eV": 3.1, "percent_on_the_guest": 1}, "lowest_empty_orbital": {"eV": 7.51, "percent_on_the_guest": 5}}}}}, "structure": {"host": {"relaxed_in": "r²SCAN", "relaxed_by": "our DFT code", "cell": {"a": 7.753, "c": 5.62}, "sites": [["Si", "6c", 0.082, 0.5124, 0], ["Si", "6c", 0.0863, 0.8328, 0.2922], ["N", "2a", 0, 0, 0.2929], ["N", "2b", "1/3", "2/3", 0.9444], ["N", "6c", 0.0034, 0.6852, 0.0387], ["N", "6c", 0.0456, 0.3902, 0.2727]], "starting_structure": "a calculated one from the Materials Project"}, "defect_in_r²SCAN": {"supercell_vectors_Å": [[3.876, -6.714, 5.62], [-7.753, 0.0, 5.62], [-3.876, -6.714, -5.62]], "the_16_nearest_atoms_from_the_guest_by_charge_Å": {"+1": [["N", 1.31, -0.37, -1.66], ["N", 1.74, -0.03, 1.41], ["N", 0.6, 2.32, -0.11], ["N", -0.83, -0.32, 2.25], ["N", 0.54, -2.48, -0.02], ["N", -1.86, 1.46, -1.44], ["Si", 0.78, 0.35, 2.71], ["Si", 1.42, -2.04, -1.51], ["Si", -0.47, 2.57, -1.48], ["N", -1.82, -2.17, -1.49], ["Si", 0.75, 0.33, -3.1], ["N", -2.45, 1.83, 1.28], ["Si", -1.09, -3.12, -0.23], ["Si", -3.15, 1.28, -0.24], ["Si", 0.42, 3.08, 1.49], ["N", -3.45, -0.42, 0.0]], "0": [["N", 1.34, -0.37, -1.67], ["N", 0.38, 2.17, -0.04], ["N", 1.77, -0.05, 1.42], ["N", -0.81, -0.29, 2.26], ["N", 0.58, -2.5, -0.03], ["N", -1.89, 1.49, -1.48], ["Si", 0.81, 0.38, 2.7], ["Si", 1.44, -2.03, -1.52], ["Si", -0.45, 2.56, -1.43], ["N", -1.8, -2.16, -1.49], ["Si", 0.78, 0.36, -3.08], ["Si", -1.06, -3.11, -0.24], ["N", -2.49, 1.85, 1.29], ["Si", 0.49, 3.05, 1.38], ["Si", -3.13, 1.31, -0.25], ["Si", -1.05, -2.0, 2.61]], "-1": [["N", -0.34, -1.3, -1.57], ["N", 1.56, 1.38, -0.36], ["N", -1.54, 1.41, 0.36], ["N", 0.18, -0.87, 1.93], ["N", 2.4, -1.14, 0.31], ["Si", 1.63, -1.66, 1.82], ["Si", 2.93, 0.54, 0.08], ["Si", -1.03, -0.49, -2.85], ["N", -1.35, 1.21, -2.48], ["Si", -2.3, 1.73, -1.08], ["Si", 1.15, 2.93, 0.1], ["Si", -0.34, -2.91, -1.18], ["Si", -1.3, 2.31, 1.74], ["Si", -1.0, -0.42, 3.0], ["N", 0.25, 3.09, 1.6], ["N", -1.13, -3.34, 0.31]], "-3, not settled": [["N", -0.09, -1.34, -1.59], ["N", -1.46, 1.52, 0.23], ["N", 1.65, 1.31, -0.31], ["N", 0.37, -0.82, 1.95], ["N", 2.59, -1.18, 0.33], ["N", -1.06, 1.15, -2.48], ["Si", -0.84, -0.54, -2.83], ["Si", 1.8, -1.67, 1.84], ["Si", -1.18, 2.29, 1.67], ["Si", 3.05, 0.5, 0.11], ["Si", -0.19, -2.94, -1.12], ["Si", 1.28, 2.88, 0.12], ["Si", -0.83, -0.42, 3.01], ["Si", -2.34, 1.79, -1.29], ["N", -0.96, -3.31, 0.31], ["N", 0.39, 3.05, 1.62]]}}}, "notes": {"on all the methods": ["Charges from +3 to −5 were calculated, in a supercell of 84 atoms whose images lie 9.6 Å apart. There, at one mean-value k-point, away from Γ, VASP relaxed 156 defect structures with PBEsol, and then, with r²SCAN, the best at each charge that the defect held. A relaxation stops, often at its first step in the second functional, once it is predicted to gain under 4 meV more in the first or 8 meV in the second (16 after its first step), and that gain is counted. One that runs out of steps may have up to 50 meV left. The size correction (after Kumagai and Oba) uses a static permittivity of 7.6 to 7.8 by axis. Of the structures in PBEsol, 64 began from random distortions on the reported site, at charges of +1, 0, −1, −2, −3 and −4. Where PBEsol left other forms near the best there, the lowest few were relaxed in r²SCAN too. Last, five in PBEsol began from the best structure of a nearby charge. That stage, with its finds carried to nearby charges, lowered the first supercell's own state by 0.27 eV at −3, 0.17 eV at −4 and 0.53 eV at −5. Since the first supercell's size can decide between close structures, one more of them, at a charge of −3, was relaxed in r²SCAN in a larger one too. No clearly lower state came of that. Each of two sites of Si had its own search through the charges. The numbers here are for the site Si1, on which the defect costs least in r²SCAN, to within 0.05 eV, at a charge of 0.", "The levels on the other site are only for information, and are from r²SCAN's energies in the first supercell, counted from HSE06's valence-band top. On Si2 it costs 0.37 eV more in mid-gap, and has (0/−1) at 1.16 eV.", "This Er has no valence electron left to give once the defect's charge is −1, so at +1 the further holes are on the host's atoms.", "Only the nearest neighbours are listed, so longer bonds may be left out.", "An element's sites are numbered in the order in which the structure lists them.", "Every value leaves out spin–orbit coupling, which in r²SCAN hardly changes the host's gap.", "The host was relaxed with its symmetry kept. On a coarser k-mesh that both codes took, VASP's gap with the supercell's PAW files differs from our DFT code's in HSE06 by +0.006 eV (+0.1%), and in DD-RSH-CAM by +0.043 eV (+0.6%). The conduction-band bottom is set by our DFT code's gap, so depths below it from VASP's cells would change by as much against VASP's own.", "DD-RSH-CAM's share of exact exchange comes from the electronic permittivity in r²SCAN, and wasn't made self-consistent. Fitted to the screening in the random-phase approximation on r²SCAN's bands, its inverse range is 1.46 Å⁻¹.", "The search can still miss a lower structure. In 91 settled defects of a random sample, twelve further random starting structures at each charge that they held lowered the least energy at some Fermi level by over 0.1 eV in 11, in r²SCAN's first supercell. The median of those falls was 0.4 eV (17% of the gap), and the largest 1.9 eV. Counting unstable charges too, 27 of 424 states fell by over 0.1 eV. This record's values include no such further random structures.", "At a charge of −3 and −4, the stage with random starts replaced the search's earlier state, for a gain of under 0.5 eV. That earlier state may not have gone on to any larger supercell or hybrid, where it could be the lower. ", "To scale any error here, 0.1 eV is 1.6% of this crystal's gap in HSE06. The tests and other runs of ours that the methods' notes cite mostly used earlier builds of the programs."], "on r²SCAN": ["Aligned by the mean electrostatic potential, HSE06's valence-band top lies 0.71 eV below r²SCAN's, and its conduction-band bottom 0.09 eV above r²SCAN's, whose gap is 5.33 eV with the supercell's settings. Unless it is said below, a deep level stays put while those edges move, so its depth changes by that edge's shift.", "With r²SCAN, VASP also relaxed the states that are stable or nearly so in a larger supercell, of 168 atoms whose images lie 13.4 Å apart, and corrected them likewise. That changed their energies by +0.10 eV at +1, +0.02 eV at 0, −0.05 eV at −1, −0.07 eV at −2 and −0.19 eV at −3. The results include those changes, while the structures and the relaxation that follows a capture are the first cell's. Any other charge takes the change of the nearest one that was repeated. Counting from the valence-band top, the first cell alone gave (+1/0) at 1.56 eV; (0/−1) at 1.58 eV; (−1/−3) at 5.91 eV. Not all of that is settled.", "At a charge of −1, it has 4 N at 2.07 to 2.13 Å, where Si had 4 N at 1.74 Å. At a charge of 0, with one unpaired electron and 75% of the atoms' spin on one N, it has 5 N at 2.17 to 2.56 Å, where Si had 4 N at 1.74 Å (of which 1 N is now 3.91 Å away), and lies 1.9 Å off the site. At a charge of +1, it has 5 N at 2.15 to 2.54 Å, where Si had 4 N at 1.74 Å (of which 1 N is now 4.52 Å away), and lies 1.9 Å off the site, and one N atom has moved 0.9 Å away from the defect's site, and two N have formed a bond of 1.51 Å. At a charge of −3, it has 4 N at 2.09 to 2.15 Å, where Si had 4 N at 1.74 Å, and one Si atom has moved 0.9 Å away from the defect's site.", "At a charge of −5 it or the atoms near it can rearrange, but the best such structure that was found misses being stable by 0.36 eV where it comes nearest: it has 4 N at 2.09 to 2.19 Å, where Si had 4 N at 1.74 Å, and lies 0.4 Å off the site, and one Si atom has moved 1.1 Å away from the defect's site.", "At a charge of 0 the defect can capture an electron from the conduction-band bottom, which frees 4.62 eV. The atoms then rearrange, by 24.1 amu^½ Å in mass-weighted distance, and give 1.83 eV to phonons, so the emission peaks at 2.79 eV. Of that relaxation, 0.31 eV is the correction for the cell's size, mostly for the ions' polarisation beyond it. The motion and its forces are only those within the cell. An atom moves by 1.5 Å or more, even to the nearest copy of the final structure. Any error in HSE06's gap passes into these energies. So this capture's relaxation probably includes a step from one well to another, which one pair of parabolas doesn't describe, and no phonon energy, Huang–Rhys factor, barrier or width is given. This isn't the light of a transition within Er's own d or f shells, which wasn't calculated. The electron is taken from its band's edge, though by this method it first traps itself in this crystal, by 0.35 eV, which would lower the zero-phonon line by as much. In our tests of an earlier version of this method in GaN, emission peaks were 0.15 to 0.9 eV too low, or 4 to 26% of its gap.", "The 4f electrons of Er are held in the core, so any band edge, level or trapping that they would bring is left out.", "At a charge of −3, but for the move of the conduction-band bottom to HSE06's, electrons are bound hardly more deeply than in the perfect crystal, if at all, and may lie on the host. So that charge isn't counted. Whether a charge more negative than −1 is stable isn't known, since that turns on an energy that this method can't give.", "These numbers aren't settled, and are only for information. With the Fermi level at the valence-band top, the formation energy came out at 12.21 eV at a charge of −2, 17.55 eV at −3, 24.27 eV at −4 and 30.17 eV at −5. Counted from the valence-band top, the runs put the level (−1/−3) at 5.85 eV.", "N₂ is taken as no richer than at 1000 K and 1 bar, and all else is at 0 K. With the Fermi level less than 0.28 eV below the conduction-band bottom its energy is below zero, so it would form until it had pushed the Fermi level back.", "The supercell's shape and volume were held, and the strain around this Er reaches its images, so the formation energies may be too high or too low.", "At a charge of +2, where it isn't stable, the last carriers may be the band's own, which only so small a cell holds near the defect. The size correction reaches 1.8 eV in the first supercell, so the energy at a charge of +3 is less sure. The charge 0 is stable by only 0.02 eV, which is within this method's error, so it may not be stable at all. HSE06 often makes so wide a gap too narrow, by a few tenths of an eV or, in the widest, by over 2 eV, so levels may lie further from one edge or both than is given, and one just inside the true gap may be missed. The edges' error also passes into the formation energies of charged states, and of those with a shallow or localised carrier.", "The chemical potentials rest on energies at 0 K in r²SCAN, by our DFT code, of the elements, the host and any competing phases, each relaxed within its symmetry and searched for lower magnetic states in small cells. Those phases were picked from lists of known and predicted crystals by earlier calculations and learned potentials' estimates, so one may have been missed. Unmeasured cells that seem to be only the host with a little of the guest weren't counted.", "The potentials depend on a compound of which our lists have no measured structure. If it isn't really so stable, the defect would usually cost less.", "In our DFT code's runs too the 4f electrons of Er were held in the core, which can put a potential that is counted from the metal some tenths of an eV off.", "This Er has its usual valence at a charge of −1, so at −3 the last electrons may be trapped on the host's atoms beside it."], "on HSE06": ["Our DFT code then relaxed the perfect cell and ten of the defect's structures in HSE06, on the same lattice. The perfect cell's atoms moved by up to 0.01 Å, which gained 0.01 eV, and the defect's structures were given the same moves beforehand. The valence-band top and the gap of 6.13 eV are HSE06's by our DFT code for the crystal's own cell, whose atoms were relaxed likewise, but on a k-mesh and with its symmetry kept. That hardly changed the gap.", "The study in r²SCAN has these doubts. At a charge of −3, but for the move of the conduction-band bottom to HSE06's, electrons are bound hardly more deeply than in the perfect crystal, if at all, and may lie on the host. So that charge isn't counted. Whether a charge more negative than −1 is stable isn't known, since that turns on an energy that this method can't give. The hybrid started only from its structures, so a level beside a charge of −3 isn't settled here either.", "At each structure's end our DFT code searched for a lower electronic state, with the net spin free. The atoms were held in that search, so it can miss a state that is lower only once they have moved. For the states that count it found none more than 0.03 eV lower.", "With r²SCAN, VASP also relaxed the states that are stable or nearly so in a larger supercell, of 168 atoms whose images lie 13.4 Å apart, and corrected them likewise. That changed their energies by +0.10 eV at +1, +0.02 eV at 0, −0.05 eV at −1, −0.07 eV at −2 and −0.19 eV at −3. HSE06 wasn't run in that cell, and its energies at those charges are given the same changes. Any other charge takes the change of the nearest one that was repeated.", "As the Fermi level rises through the gap, the defect's charge seems to go from +1 to −1, then −3. (+1/−1) lies 1.57 eV above the valence-band top and 4.56 eV below the conduction-band bottom. It takes more than one electron at once (negative U), and there the charge 0 lies 0.22 eV higher. (−1/−3) isn't settled, and came out 5.71 eV above the valence-band top and 0.42 eV below the conduction-band bottom. It takes more than one electron at once (negative U), and there the charge −2 lies 0.60 eV higher.", "Counting from the valence-band top, the study from r²SCAN's energies, in the same gap, has (+1/0) at 1.47 eV; (0/−1) at 1.51 eV; (−1/−3) at 5.85 eV. Not all of that study's levels are settled.", "At a charge of −1, it has 4 N at 2.09 to 2.13 Å, where Si had 4 N at 1.74 Å. At a charge of +1, it has 5 N at 2.17 to 2.54 Å, where Si had 4 N at 1.74 Å (of which 1 N is now 4.54 Å away), and lies 1.9 Å off the site, and one N atom has moved 0.9 Å away from the defect's site, and two N have formed a bond of 1.50 Å. At a charge of −3, it has 4 N at 2.10 to 2.16 Å, where Si had 4 N at 1.74 Å, and one Si atom has moved 0.9 Å away from the defect's site.", "At a charge of −5 it can rearrange, but the best such structure that was found misses being stable by 0.15 eV where it comes nearest: it has 4 N at 2.10 to 2.21 Å, where Si had 4 N at 1.74 Å, and lies 0.4 Å off the site, and one Si atom has moved 1.1 Å away from the defect's site.", "The defect's own relaxation in HSE06 gained 0.05 eV at +3, 0.34 eV at +2, 0.01 eV at +1, 0.01 eV at 0, 0.01 eV at −1, 0.01 eV at −2, 0.01 eV at −3, 0.02 eV at −4 and 0.02 eV at −5.", "The following capture's numbers are only for information, and aren't settled, since one of its two states isn't counted as stable. At a charge of 0 the defect can capture an electron from the conduction-band bottom, which frees 4.78 eV. The atoms then rearrange, by 24.3 amu^½ Å in mass-weighted distance, and give 1.81 eV to phonons, so the emission peaks at 2.97 eV. Of that relaxation, 0.31 eV is the correction for the cell's size, mostly for the ions' polarisation beyond it. The motion and its forces are only those within the cell. An atom moves by 1.5 Å or more, even to the nearest copy of the final structure. Any error in HSE06's gap passes into these energies. So this capture's relaxation probably includes a step from one well to another, which one pair of parabolas doesn't describe, and no phonon energy, Huang–Rhys factor, barrier or width is given. This capture is at the level (0/−1), 1.35 eV above the valence-band top and 4.78 eV below the conduction-band bottom. That isn't among the levels above, since the state at a charge of 0 misses being stable by 0.22 eV where it comes nearest. In that state, with one unpaired electron and 70% of the atoms' spin on one N, it has 5 N at 2.19 to 2.57 Å, where Si had 4 N at 1.74 Å (of which 1 N is now 3.92 Å away), and lies 2.0 Å off the site.", "The 4f electrons of Er are held in the core, so any band edge, level or trapping that they would bring is left out.", "HSE06 often makes so wide a gap too narrow, by a few tenths of an eV or, in the widest, by over 2 eV, so levels may lie further from one edge or both than is given, and one just inside the true gap may be missed.", "This Er has its usual valence at a charge of −1, so at −3 the last electrons may be trapped on the host's atoms beside it."], "on DD-RSH-CAM": ["Our DFT code then relaxed the perfect cell and ten of the defect's structures in DD-RSH-CAM, on the same lattice. The perfect cell's atoms moved by up to 0.02 Å, which gained 0.04 eV, and the defect's structures were given the same moves beforehand. The valence-band top and the gap of 7.26 eV are DD-RSH-CAM's by our DFT code for the crystal's own cell, whose atoms were relaxed likewise, but on a k-mesh and with its symmetry kept. That widened the gap by 0.02 eV. DD-RSH-CAM's share of exact exchange falls from 100% at short range to 25% at long range, which is the inverse of the crystal's electronic permittivity, and is half way between at 0.3 Å.", "The study in r²SCAN has these doubts. At a charge of −3, but for the move of the conduction-band bottom to HSE06's, electrons are bound hardly more deeply than in the perfect crystal, if at all, and may lie on the host. So that charge isn't counted. Whether a charge more negative than −1 is stable isn't known, since that turns on an energy that this method can't give. The hybrid started only from its structures, so a level beside a charge of −3 isn't settled here either.", "At each structure's end our DFT code searched for a lower electronic state, with the net spin free. The atoms were held in that search, so it can miss a state that is lower only once they have moved. For the states that count it found none more than 0.03 eV lower.", "With r²SCAN, VASP also relaxed the states that are stable or nearly so in a larger supercell, of 168 atoms whose images lie 13.4 Å apart, and corrected them likewise. That changed their energies by +0.10 eV at +1, +0.02 eV at 0, −0.05 eV at −1, −0.07 eV at −2 and −0.19 eV at −3. DD-RSH-CAM wasn't run in that cell, and its energies at those charges are given the same changes. Any other charge takes the change of the nearest one that was repeated.", "As the Fermi level rises through the gap, the defect's charge seems to go from +2 to +1, then −1, then −3, then −5. (+2/+1) lies 0.62 eV above the valence-band top and 6.64 eV below the conduction-band bottom. (+1/−1) lies 2.22 eV above the valence-band top and 5.04 eV below the conduction-band bottom. It takes more than one electron at once (negative U), and there the charge 0 lies 0.18 eV higher. (−1/−3) isn't settled, and came out 6.42 eV above the valence-band top and 0.84 eV below the conduction-band bottom. It takes more than one electron at once (negative U), and there the charge −2 lies 0.62 eV higher. (−3/−5) isn't settled, and came out 6.95 eV above the valence-band top and 0.31 eV below the conduction-band bottom. It takes more than one electron at once (negative U), and there the charge −4 lies 0.40 eV higher.", "Counting from the valence-band top, the study from r²SCAN's energies, in HSE06's gap of 6.1 eV, has (+1/0) at 1.47 eV; (0/−1) at 1.51 eV; (−1/−3) at 5.85 eV. That puts (+1/0) 4.66 eV, (0/−1) 4.62 eV and (−1/−3) 0.29 eV below HSE06's conduction-band bottom. Not all of that study's levels are settled.", "At a charge of −1, it has 4 N at 2.10 to 2.15 Å, where Si had 4 N at 1.74 Å. At a charge of +1, it has 5 N at 2.17 to 2.55 Å, where Si had 4 N at 1.74 Å (of which 1 N is now 4.53 Å away), and lies 1.9 Å off the site, and one N atom has moved 1.0 Å away from the defect's site, and two N have formed a bond of 1.49 Å. At a charge of −3, it has 4 N at 2.10 to 2.17 Å, where Si had 4 N at 1.74 Å, and one Si atom has moved 0.9 Å away from the defect's site. At a charge of +2, with one unpaired electron and 59% of the atoms' spin on one N, it has 5 N at 2.17 to 2.54 Å, where Si had 4 N at 1.74 Å (of which 1 N is now 4.64 Å away), and lies 1.9 Å off the site, and one N atom has moved 1.1 Å away from the defect's site, and two N have formed a bond of 1.38 Å. At a charge of −5, it has 4 N at 2.11 to 2.22 Å, where Si had 4 N at 1.74 Å, and lies 0.4 Å off the site, and one Si atom has moved 1.1 Å away from the defect's site.", "At a charge of +3 it can rearrange, but the best such structure that was found misses being stable by 0.55 eV where it comes nearest: it has 5 N at 2.18 to 2.60 Å, where Si had 4 N at 1.74 Å (of which 1 N is now 3.29 Å away), and lies 2.1 Å off the site, and one N atom has moved 1.3 Å off its site, and two N have formed a bond of 1.27 Å.", "The defect's own relaxation in DD-RSH-CAM gained 0.08 eV at +3, 0.49 eV at +2, 0.03 eV at +1, 0.03 eV at 0, 0.01 eV at −1, 0.03 eV at −2, 0.03 eV at −3, 0.04 eV at −4 and 0.06 eV at −5.", "The following capture's numbers are only for information, and aren't settled, since one of its two states isn't counted as stable. At a charge of 0 the defect can capture an electron from the conduction-band bottom, which frees 5.22 eV. The atoms then rearrange, by 24.0 amu^½ Å in mass-weighted distance, and give 2.03 eV to phonons, so the emission peaks at 3.19 eV. Of that relaxation, 0.31 eV is the correction for the cell's size, mostly for the ions' polarisation beyond it. The motion and its forces are only those within the cell. An atom moves by 1.5 Å or more, even to the nearest copy of the final structure. Any error in DD-RSH-CAM's gap passes into these energies. So this capture's relaxation probably includes a step from one well to another, which one pair of parabolas doesn't describe, and no phonon energy, Huang–Rhys factor, barrier or width is given. This capture is at the level (0/−1), 2.04 eV above the valence-band top and 5.22 eV below the conduction-band bottom. That isn't among the levels above, since the state at a charge of 0 misses being stable by 0.18 eV where it comes nearest. In that state, with one unpaired electron and 73% of the atoms' spin on one N, it has 5 N at 2.19 to 2.58 Å, where Si had 4 N at 1.74 Å (of which 1 N is now 3.93 Å away), and lies 1.9 Å off the site.", "The 4f electrons of Er are held in the core, so any band edge, level or trapping that they would bring is left out. At a charge of −5 the correction for the cell's size is 4.7 eV. It takes the charge as a point, and hasn't been tested here at so high a charge, so what rests on that state is less sure than usual.", "In the study in r²SCAN, the last hole at a charge of +2 is bound hardly more deeply, if at all, than one that traps itself in the perfect crystal, which gains perhaps 0.29 eV with its self-interaction avoided. So it may belong or pass to the host, and that charge may not be stable.", "The search can miss holes that are trapped on separate anions, and the hybrid was given a further start for them only where its notes say so, on one choice of atoms. So a state with several holes may lie lower than any here, by some tenths of an eV or more, which would move or add levels on the valence band's side.", "This Er has its usual valence at a charge of −1, so at −3 and −5 the last electrons may be trapped on the host's atoms beside it."]}, "run_times": ["HSE06 single point, with a search for lower states, in our DFT code, 2 runs (84 atoms): 147 to 182 s each on 8 vCPUs (AMD EPYC, Intel Xeon).", "HSE06 relaxation, with a search for lower states, in our DFT code, 11 runs (84 atoms): 106 to 837 s each on 8 vCPUs (AMD EPYC, Intel Xeon).", "HSE06 band edges of the host in our DFT code (28 atoms): 16 s on 16 vCPUs (AMD EPYC).", "HSE06 relaxation of the host's own cell in our DFT code (28 atoms): 45 s on 8 vCPUs (AMD EPYC).", "HSE06 band edges of the host in our DFT code (28 atoms): 135 s on 8 vCPUs (Intel Xeon).", "DD-RSH-CAM single point, with a search for lower states, in our DFT code, 2 runs (84 atoms): 201 to 237 s each on 8 vCPUs (AMD EPYC, Intel Xeon).", "DD-RSH-CAM relaxation, with a search for lower states, in our DFT code, 11 runs (84 atoms): 117 to 1,607 s each on 8 vCPUs (AMD EPYC, Intel Xeon).", "DD-RSH-CAM band edges of the host in our DFT code (28 atoms): 34 s on 16 vCPUs (AMD EPYC).", "DD-RSH-CAM relaxation of the host's own cell in our DFT code (28 atoms): 90 s on 8 vCPUs (AMD EPYC).", "DD-RSH-CAM band edges of the host in our DFT code (28 atoms): 92 s on 8 vCPUs (AMD EPYC).", "HSE06 single point of a reference in our DFT code, 2 runs (2 atoms): 13 to 49 s each on 8 vCPUs (AMD EPYC).", "r²SCAN single point, with a search for lower states, in our DFT code, 5 runs (84 atoms): 33 to 106 s each on 8 vCPUs (AMD EPYC, Intel Xeon).", "r²SCAN single point of a reference in our DFT code, 2 runs (2 atoms): 3 to 5 s each on 8 vCPUs (AMD EPYC).", "G₀W₀ of the host in our DFT code (28 atoms): 11 s on 16 vCPUs (AMD EPYC).", "G₀W₀ of a doped supercell in our DFT code, 2 runs (84 atoms): 43 to 47 s each on 16 vCPUs (AMD EPYC)."]}